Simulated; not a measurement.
{"fragment": "WO2Cl2", "formula": "WO2Cl2", "covered_by": "W*, 23 in the cell, or 18.5 a nm²", "face": "tetragonal WSi₂(112)", "about": "Part of a network of reactions for the thermal atomic layer deposition of WSi2 on itself. The slab was cut from the crystal at rev-vdW-DF2's lattice (a = 3.226, c = 7.858 Å), and is 8.4 Å thick, with its lowest 57% of atoms held and Si outermost. In rev-vdW-DF2 it had the lowest surface energy of 19 endings of 9 low-index faces that aren't polar, each in its smallest cell, at chemical potentials midway between those of the film's equilibria with its two neighbouring solids. In rev-vdW-DF2's tests of this slab with Cl, CO and an adatom, a finer k-mesh than the energies' moved an energy of adsorption by up to 0.005 eV (0.3%), a wider cell (where the site was the same) by 0.04 eV (2.4%), and more held layers by 0.09 eV (5.5%), where the percentages are of those energies' mean size. Its outer atoms shift off their symmetric places, in patterns that lie within 0.02 eV a cell of one another. The film is taken to be this form of the crystal, though it may grow in another, or be amorphous.", "method": "Plane-wave PAW DFT in our DFT code. rev-vdW-DF2 made the structures and vibrations, from starts that learned potentials proposed, and r²SCAN+rVV10, optB88-vdW and RPBE are single points on those structures. optB88-vdW is close kin to rev-vdW-DF2, so their agreement shows little. RPBE has no dispersion, so it binds large fragments too weakly, to the slab and to each other. A star marks what is adsorbed. Energies are electronic, with no zero-point energy unless they say so. PET-MAD ran with D3 dispersion. The slab is W24Si60, with its lowest 48 atoms held, in a cell of 1.24 nm² by 27.5 Å, with a dipole correction. Its k-mesh is 2×2 shifted for structures and 3×3 for energies, which are extrapolated from a Gaussian smearing of 0.2 eV. Each energy had a search for lower electronic states. rev-vdW-DF2's also tested for a magnet, and the other methods have spin only where it found one. In a bond or a structure the slab's atoms are marked (s) and the layer's (l), and z is from the slab's highest atom under the layer alone. Atoms count as bonded within 1.22 times the sum of their covalent radii plus 0.1 Å, and hollows of different stacking aren't told apart. Wavenumbers are with the slab held still, so by the reduced mass the stretch of a bond to one of its atoms is too low, by up to about half where that atom is much the lighter. The layer is held still too, so the stretch of a heavy atom's bond to one of its light atoms can be several times too low. The layer serves as the surface. Its atoms stay near their places in the lowest arrangement found in which all touch the slab, and none of the slab's moves by over about 1.8 Å. Each energy is taken against that layer alone. Whatever the equation names is added to the whole layer. Whether such a layer would form, or last at a process's temperature, isn't tested here.", "the_layer_alone_in_rev-vdW-DF2": {"copies_by_their_bonds": {"W to 1 Si": 8, "W to 5 Si and 2 W": 5, "W to 2 Si": 4, "W to 3 Si and 1 W": 3, "W to 2 Si and 1 W": 2, "W to 5 Si and 1 W": 1}, "contacts_of_bonding_length_between_copies": {"W–W": 73}}, "known_errors": ["Against 9 binding energies of H, O and small molecules on Ru, Rh and Ir, derived from measurements, the mean absolute error was 0.33 eV (29% of the mean size) in rev-vdW-DF2, 0.49 (43%) in r²SCAN+rVV10, 0.33 (29%) in optB88-vdW and 0.29 (25%) in RPBE. In rev-vdW-DF2, all of them were too strong. RPBE's error is mostly that of NH₃ and two alkanes, which it binds too weakly or not at all. In rev-vdW-DF2, 7 differences between them of over 0.2 eV (0.61 on average) were 25% off, and 100% had the right sign. So rev-vdW-DF2 missed our pass mark (0.2 eV and 25%, with differences under 50% off and 85% right in sign). Trends between faces are barely tested. No measured case had a halogen, a precursor or a large ligand, or was on Mo or a compound.", "In all 26 whole reactions that were checked against tabulated enthalpies (of metal halides, carbonyls and RuO₄), all four methods put the way from the gaseous precursor to the film too far uphill, by a mean 1.6 to 1.9 eV a molecule (47% to 57% of the mean size). Their spread doesn't show this error, and how it's shared among the steps is unknown.", "That check is of clean faces. Among spectators only two values were checked, water's binding among O on Ru and CO's barrier to burning among O on Rh (with 0.44 of a layer, against the measured 0.5), and the mean absolute error was 0.18 eV (20% of the mean size) in rev-vdW-DF2, 0.33 (37%) in r²SCAN+rVV10, 0.18 (21%) in optB88-vdW and 0.27 (30%) in RPBE. These are too few for a pass.", "A lower arrangement may exist. A fragment that is no step's reactant has seldom had such a start.", "Of 161 random states and tops on covered faces, a search twice as long from another seed found one lower by over 0.1 eV for 29 (18%), by 1.12 eV at most, and only a higher one for 25. It found one for 1 of the 2 that had none.", "In 14 random cases with no spin in the narrower cells, VASP's r²SCAN+rVV10 gave the saddles' heights over their two ends within 0.008 eV of this program's on average (1.0% of their mean size), and 0.04 eV at worst."], "search": "The learned potential PET-MAD relaxed 112 starts, and then 96 changes to the lowest. The starts brought the free molecule down onto the layer, and as that could bond its centre to the surface, 72 more were docked. Another learned potential relaxed the lowest again, with more starts. DFT relaxed 5 of the proposed structures.", "reaction": "WO2Cl2(g) → WO2Cl2*", "its_energy_eV": {"covered": {"rev-vdW-DF2": -7.76, "r²SCAN+rVV10": -8.59, "optB88-vdW": -7.83, "RPBE": -6.25, "range": "2.34 eV, 31% of their mean size (0.83 eV without RPBE)", "signs": "agree"}}, "in_rev-vdW-DF2": {"bonded": "W to 5 W; Cl to 1 W (×2); O to 1 W (×2)", "bonds_to_the_slab_Å": {"W1–W(l)": [2.5, 3.06, 3.11, 3.41, 3.43], "Cl2–W(l)": [2.38], "Cl3–W(l)": [2.42], "O4–W(l)": [1.93], "O5–W(l)": [1.96]}, "own_bonds_Å": {"W1–Cl2": 2.66, "W1–Cl3": 2.53, "W1–O4": 1.89, "W1–O5": 1.88}, "bader_charge_e": -1.75, "bader_charges_e": {"W1": 1.48, "Cl2": -0.57, "Cl3": -0.57, "O4": -1.05, "O5": -1.05}, "work_function_eV": {"the_layer_alone": 4.53, "with_it": 4.8}, "wavenumbers_cm-1": "75 84 99 141 149 161 196 232 270 281 292 510 551 590 623", "structure_Å": "W1 0.00 0.00 4.03; Cl2 -2.55 0.48 4.62; Cl3 0.17 2.38 4.85; O4 -0.65 -1.72 4.45; O5 1.86 -0.17 4.23; W(l) -0.36 0.61 1.63; W(l) 2.56 -0.54 2.44; W(l) -0.04 3.07 2.54; W(l) -1.14 -2.62 2.81; W(l) -2.96 0.14 2.30"}, "notes": ["So that value says nothing of the layer's effect, and isn't given."], "doubts": ["Some of these results are doubtful; see the notes after them."], "notes_on_the_results": {"doubts": ["WO2Cl2* moves an atom of the slab or the layer by 0.92 Å, so it doesn't simply lie on the face as that was cut.", "In rev-vdW-DF2 1 of 5 starts of WO2Cl2* didn't stay as they were. The lowest of those became WO2Cl* + Cl*, 0.69 eV above the given state, which may be short-lived.", "On PET-MAD 56 of 112 starts of WO2Cl2* broke up, so it may split as it lands. Its state is only the lowest that stayed whole.", "The layer itself may not last. In rev-vdW-DF2 a structure of it in which a copy rose out of contact with the slab lay 0.14 eV lower, and was set aside."]}, "run_times": ["a search for a fragment's layers with the learned potential PET-MAD (112 atoms): 5,081 s on 16 vCPUs (AMD EPYC).", "anneals by molecular dynamics, and relaxations with a learned potential, and not DFT (107 atoms): 39 s on one shared H100.", "relaxations with a learned potential, and not DFT, 2 runs (107 to 112 atoms): 2 to 22 s each on one shared H100.", "rev-vdW-DF2 relaxation of a slab in our DFT code, 10 runs (107 to 112 atoms): 163 to 369 s each on 16 vCPUs (AMD EPYC, Intel Xeon).", "rev-vdW-DF2 single point on a slab in our DFT code, with a search for lower electronic states, 4 runs (107 to 112 atoms): 27 to 498 s each on 16 vCPUs (AMD EPYC).", "a search for a fragment's poses with the learned potential PET-MAD (112 atoms): 2,184 s on 16 vCPUs (Intel Xeon).", "r²SCAN+rVV10 single point on a slab in our DFT code, with a search for lower electronic states, 2 runs (107 to 112 atoms): 356 to 396 s each on 16 vCPUs (Intel Xeon).", "optB88-vdW single point on a slab in our DFT code, with a search for lower electronic states, 2 runs (107 to 112 atoms): 53 to 61 s each on 16 vCPUs (AMD EPYC).", "RPBE single point on a slab in our DFT code, with a search for lower electronic states, 2 runs (107 to 112 atoms): 45 to 47 s each on 16 vCPUs (AMD EPYC).", "rev-vdW-DF2 force constants of an adsorbate by finite differences in our DFT code (112 atoms): 554 s on 16 vCPUs (AMD EPYC)."]}